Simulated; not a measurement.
{"formula": "RbNa2Cu3As2", "space_group": "R-3m", "property": "band gap", "method": {"name": "HSE06, without phonons or spin–orbit coupling, but for the values that name the coupling", "program": "dft", "known_error": "In our tests on 80 compounds of Cu or Ag, HSE06 missed the measured gap by 0.35 eV on average, and was usually too narrow."}, "notes": ["Coordinates of k are in the reciprocal axes of the conventional cell."], "values": {"band_gap_eV": 1.21, "gap_type": "direct", "valence_top_at": "zone-boundary point k = (0, 0, 1.5)", "conduction_bottom_at": "zone-boundary point k = (0, 0, 1.5)", "least_direct_gap_eV": 1.21, "band_gap_with_spin_orbit_eV": 1.16}, "structure": {"cell": {"a": 5.352, "c": 20.884}, "sites": [["Rb", "3a", 0, 0, 0], ["Na", "6c", 0, 0, 0.4173], ["Cu", "9d", 0.5, 0, 0.5], ["As", "6c", 0, 0, 0.2512]], "relaxed_in": "r²SCAN", "starting_structure": "a calculated one, made by putting other elements into a structure from the Materials Project or the Crystallography Open Database and relaxing it with the learned potential PET-OMat"}, "ground_state": {"method": "r²SCAN", "program": "dft", "energy_above_hull_meV_per_atom": 0, "band_gap_eV": 0.64, "magnetic_order": "none"}, "notes_on_the_results": {"notes": ["The gap with spin–orbit coupling is HSE06's, less the 0.05 eV that the coupling takes from the gap in r²SCAN on this structure."]}, "run_times": {"this_property": ["HSE06 single point with band energies (8 atoms, 108 k-points, bands at 1 k-point): 36 s on 16 vCPUs (Intel Xeon).", "r²SCAN+SOC single point with band energies (8 atoms, 108 k-points, with a search for the band edges over many further k-points): 13 s on 16 vCPUs (Intel Xeon).", "Together these used 13 vCPU-minutes.", "Of these, the runs added for a study of the band edges with spin–orbit coupling (methods run: r²SCAN+SOC) used 3.5 vCPU-minutes.", "A calculation may also rest on runs that weren't added for it."]}}